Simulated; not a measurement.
{"formula": "SrHg2Sn2", "space_group": "C2/m", "property": "electric field gradients and quadrupole couplings", "method": {"name": "r²SCAN", "program": "dft", "known_error": "These runs use's own PAW data, which differ from the ground state's."}, "notes": ["The gradients are for atoms at rest. Vzz is the tensor's principal value of largest size. A coupling is the size of eQVzz/h, for the isotope's tabulated quadrupole moment Q (Stone, IAEA, INDC(NDS)-0833, 2021). A site's number counts its element's sites in the structure's order.", "Spin–orbit coupling is left out, which can move the gradients at and beside Hg and Sn. In our tests it moved some heavy elements' by next to nothing, and Bi's in Bi₂Se₃ by over half."], "caution": "Some of these results are doubtful; see the notes after them.", "values": {"sites": {"Sr": {"Vzz_1e21_V_per_m2": 1.83, "asymmetry": 0.1, "isotope": "87Sr", "quadrupole_coupling_size_MHz": 13.5, "highest_NQR_line_MHz": 2.25}, "Hg1": {"Vzz_1e21_V_per_m2": 23.2, "asymmetry": 0.73, "Vzz_axis": "at 64° to its shortest bond (to Sn)", "isotope": "201Hg", "quadrupole_coupling_size_MHz": 217, "highest_NQR_line_MHz": 118}, "Hg2": {"Vzz_1e21_V_per_m2": 34.3, "asymmetry": 0.08, "Vzz_axis": "along a", "isotope": "201Hg", "quadrupole_coupling_size_MHz": 321, "highest_NQR_line_MHz": 161}, "Sn1": {"Vzz_1e21_V_per_m2": 3.6, "asymmetry": 0.7}, "Sn2": {"Vzz_1e21_V_per_m2": 6.57, "asymmetry": 0.28}}}, "structure": {"cell": {"a": 12.843, "b": 4.949, "c": 10.102, "beta": 118.07}, "sites": [["Sr", "4i", 0.1753, 0, 0.2154], ["Hg", "4i", 0.1554, 0, 0.8563], ["Hg", "4i", 0.3909, 0, 0.5923], ["Sn", "4i", 0.1253, 0, 0.5565], ["Sn", "4i", 0.4381, 0, 0.0901]], "relaxed_in": "r²SCAN", "starting_structure": "a calculated one from the Materials Project"}, "ground_state": {"method": "r²SCAN", "program": "dft", "energy_above_hull_meV_per_atom": 0, "magnetic_order": "none"}, "notes_on_the_results": {"notes": ["At Sr, Sn1 and Sn2, a coarser mesh of k-points may change the gradient by up to a quarter, or by 0.04 × 10²¹ V/m² where it is small.", "We haven't compared a gradient at Hg1 and Hg2 with measurement, so the known error doesn't cover it.", "The remaining notes are on the crystal's structure and ground state.", "Learned potentials relaxed some other structures of this formula and put them higher, and DFT didn't calculate them, so one may still be lower."]}, "run_times": {"this_property": ["r²SCAN single point with electric field gradients (10 atoms, 1,512 k-points): 2.1 min on 16 vCPUs (Intel Xeon).", "r²SCAN single point with electric field gradients on a coarser k-mesh as a check (10 atoms, 756 k-points): 48 s on 16 vCPUs (Intel Xeon).", "Together these used 47 vCPU-minutes."]}}